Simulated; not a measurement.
{"material": "amorphous SiO₂/largely crystalline HfO₂ with an oxide layer of 75% V and 25% Ti", "family": "dipole layers between amorphous silica and largely crystalline hafnia", "design": {"dopant": "V", "codopant": "Ti", "share": 25}, "added_cations_1e14_per_cm2": {"Ti": 1.81, "V": 5.44}, "method": "Learned potentials made this structure. NEP89 quenched the two films, and PET-MAD relaxed them, and then, with every mass set to 25 u, melted the middle of the stack at 5000 K, held it at 3200 K for 4.5 ps, cooled it to 1400 K in 9 ps and then to 100 K, and relaxed it. r²SCAN at 500 eV (PAW, Γ point, dipole correction) then relaxed it for up to 12 steps, towards 0.12 eV/Å. Atoms tagged 0 stayed where the potentials put them, and those tagged 2 moved as one body. The undoped stacks' and crystalline oxides' values were calculated beforehand in the DFT code, with the same PAW files. A threshold shift is the vacuum step of a blank, which is the same stack with a layer of HfO₂, less this stack's.", "check_against_measurements": "This method missed its check: for six elements, differences between mean shifts were 0.32 V off, where 0.25 was allowed and predicting no change gives 0.44. That supports a large change's direction, and not its size. The other quantities are unchecked. Measured with Ti alone, in other stacks: about +0.25 V for 1 nm of its oxide (Maeng et al., Applied Physics Letters 96, 082905, 2010). No measured shift was compared for V.", "limits": "There is no silicon channel, gate metal or fixed charge, and the layer was put at the interface by hand. The potentials have no explicit long-range electrostatics. PET-MAD's energies favour large dipoles more than r²SCAN's do, so it probably exaggerates differences between layers. The slab's free faces can set its gap. The melt's height is fixed by an assumed volume for each oxide, which the added thickness mostly repeats.", "note": "This is one small glass. Its step scatters from glass to glass by 0.6 to 1.2 V, depending on the layer, so only the mean of many is a prediction. A state's shares are as the DFT code divides it among the atoms, and another division would give other shares.", "zero_of_the_shifts": "The blank only adds HfO₂ to HfO₂, which should shift nothing, yet its vacuum step lies 0.26 ± 0.05 V from that of the stack with no layer, for an unknown cause. So the zero of these shifts is unsure by about that much, and those from the blank were mostly more negative than the measured ones. This layer's mean shift is negative from the blank and positive from the stack with no layer, so the calculation doesn't show which way it moves a threshold.", "threshold_shift_of_all_cells_V": {"mean": -0.222, "standard_error": 0.061, "cells": 125, "mean_from_the_stack_with_no_layer": 0.061}, "r2SCAN": {"vacuum_step_hafnia_less_silica_eV": -0.743, "slab_gap_eV": 1.976, "highest_filled_state_shares": {"O": 0.95, "Si": 0.0, "Hf": 0.05, "V": 0.0, "Ti": 0.0}, "lowest_empty_state_shares": {"O": 0.23, "Si": 0.0, "Hf": 0.02, "V": 0.73, "Ti": 0.02}, "threshold_shift_V": -0.932, "largest_force_left_eV_per_angstrom": 0.077, "dopants": {"Ti": {"effective_coordination_number": 4.13, "oxygen_bond_angstrom": 1.868, "share_of_its_oxygens_on_Si": 0.11, "share_of_its_oxygens_on_Hf": 0.56}, "V": {"effective_coordination_number": 3.98, "oxygen_bond_angstrom": 1.724, "share_of_its_oxygens_on_Si": 0.17, "share_of_its_oxygens_on_Hf": 0.62}}, "Si_O_Si_bridges": 43, "oxygens_on_one_Si": 10, "O_O_bonds": 0}, "structure_from_the_learned_potentials": {"cell_angstrom": [10.5, 10.5, 30.0], "elements": "O O O Si O O O Si Si Si O O O O Si O O O O O O O O O O Si Si O O O Si Si O Si O O Si O O O Si Si Si O Si O O Si O O O O O O O O Si O Si O O Si Si O Si O Si Si O Si O O O Hf O O Hf O O Hf O O O Hf O O Hf Hf Hf O O Hf Hf O O O Hf Hf O O O O O O O Hf O Hf Hf Hf O O O O O O O Hf O O Hf O O Hf O Hf O O O Hf Hf O Hf O O O O O O O O Hf Hf O V O O O O V O O Ti V V O O O O V O O O O O O V O Ti O O", "tags": "100111011010110110000010100110101110001000001010011100100010110000110111221221111112122221112211212222122111121212221111221121111111212112222121111111111111111111111111111", "positions_angstrom": [[6.62, 9.566, 12.58], [8.244, 7.063, 5.24], [1.873, 1.411, 7.06], [2.72, 1.632, 13.064], [10.365, 6.495, 11.444], [2.369, 7.075, 12.414], [1.326, 9.439, 7.329], [6.038, 5.868, 11.717], [9.51, 2.536, 9.648], [7.905, 9.722, 8.536], [6.78, 2.243, 12.178], [9.821, 8.393, 6.519], [6.926, 7.234, 11.271], [1.222, 2.17, 13.127], [4.308, 3.884, 6.449], [3.138, 1.315, 11.541], [6.071, 3.12, 9.738], [9.495, 9.501, 8.866], [7.973, 9.884, 5.325], [5.726, 4.216, 5.726], [7.394, 2.097, 5.593], [3.8, 10.243, 7.554], [8.791, 4.253, 15.703], [7.485, 3.846, 7.642], [6.932, 5.594, 9.051], [7.238, 3.66, 6.029], [0.405, 1.994, 6.809], [0.142, 2.456, 10.791], [7.289, 5.052, 12.329], [1.698, 5.361, 7.796], [3.923, 7.52, 12.533], [2.68, 9.256, 8.177], [2.252, 6.059, 10.174], [3.794, 0.795, 10.16], [8.167, 1.665, 10.047], [7.784, 0.582, 7.655], [1.443, 4.853, 6.265], [3.001, 4.612, 5.754], [3.72, 2.652, 13.799], [8.394, 4.509, 5.251], [8.338, 4.94, 8.5], [3.43, 1.327, 7.449], [1.965, 6.646, 8.735], [0.536, 7.417, 8.792], [6.28, 8.774, 11.185], [4.382, 4.26, 8.053], [9.194, 4.159, 9.595], [0.031, 8.687, 7.921], [7.431, 8.528, 7.497], [2.852, 9.966, 9.711], [5.426, 0.731, 10.486], [4.652, 8.428, 11.331], [0.649, 3.451, 6.172], [0.347, 5.81, 5.462], [7.01, 9.409, 9.867], [4.195, 2.248, 6.362], [9.213, 5.822, 5.777], [9.158, 5.789, 7.404], [4.835, 2.614, 14.982], [9.852, 1.128, 5.929], [3.961, 8.355, 13.933], [0.388, 3.216, 12.224], [8.248, 0.815, 6.101], [3.086, 7.684, 8.116], [8.273, 8.459, 6.082], [10.147, 2.132, 8.204], [1.413, 6.038, 11.567], [5.595, 4.554, 9.198], [3.798, 1.894, 8.921], [6.616, 1.902, 10.623], [4.921, 6.286, 12.812], [5.05, 5.298, 10.547], [9.179, 1.056, 22.484], [5.256, 9.892, 23.185], [9.086, 8.61, 18.573], [3.982, 2.75, 24.382], [5.455, 6.213, 22.872], [2.642, 5.367, 18.688], [9.466, 7.954, 22.088], [9.265, 3.38, 20.094], [6.696, 7.556, 18.966], [8.504, 0.097, 17.159], [7.936, 1.659, 14.762], [2.875, 7.775, 24.128], [4.183, 2.811, 16.514], [1.087, 4.426, 22.689], [5.349, 2.68, 22.842], [7.809, 1.013, 24.02], [0.417, 6.422, 22.672], [9.78, 6.215, 20.441], [6.257, 2.094, 18.228], [9.534, 0.108, 19.107], [2.635, 4.428, 23.991], [3.436, 9.73, 24.577], [8.984, 3.837, 22.112], [7.07, 7.074, 21.724], [0.016, 2.624, 22.949], [5.012, 7.89, 20.088], [6.054, 8.161, 23.674], [6.904, 6.0, 24.369], [3.841, 4.333, 22.346], [6.369, 4.398, 22.465], [8.261, 1.615, 19.947], [8.769, 9.534, 23.982], [1.18, 8.37, 23.219], [10.392, 3.44, 16.863], [10.098, 2.141, 18.43], [6.542, 0.564, 20.225], [4.919, 0.834, 17.237], [8.03, 7.634, 23.543], [6.872, 9.215, 15.471], [9.178, 2.683, 24.502], [8.044, 9.717, 20.534], [1.504, 2.758, 24.554], [1.605, 6.184, 24.433], [1.159, 0.767, 23.013], [5.439, 9.567, 21.083], [8.377, 7.662, 20.28], [0.935, 0.134, 18.21], [3.532, 8.396, 19.028], [10.266, 9.863, 22.42], [3.908, 7.803, 22.47], [7.403, 7.302, 13.899], [7.497, 8.692, 17.353], [6.192, 0.07, 24.76], [1.709, 1.94, 19.125], [0.246, 10.013, 20.547], [0.474, 2.502, 20.788], [7.445, 4.279, 19.466], [0.788, 6.137, 19.064], [7.611, 3.351, 13.555], [4.746, 5.992, 20.689], [7.941, 4.326, 23.867], [5.967, 3.679, 14.655], [6.472, 0.951, 22.455], [10.39, 1.7, 15.756], [5.299, 1.088, 15.277], [6.702, 2.765, 24.35], [9.334, 6.059, 23.879], [3.858, 0.953, 22.506], [4.06, 6.041, 24.391], [2.239, 9.228, 17.793], [2.734, 1.149, 24.153], [5.594, 2.519, 20.646], [6.016, 3.466, 19.214], [6.112, 10.061, 18.368], [2.669, 0.27, 13.972], [9.504, 3.526, 12.94], [2.961, 3.229, 20.027], [9.034, 0.688, 15.549], [9.724, 6.276, 14.043], [10.099, 4.539, 18.598], [3.188, 4.924, 20.619], [7.624, 8.927, 13.911], [3.378, 4.326, 17.357], [1.796, 6.136, 20.928], [1.84, 3.191, 17.465], [1.723, 8.808, 15.645], [1.006, 7.774, 18.123], [9.408, 5.894, 15.657], [8.986, 8.56, 12.528], [9.23, 9.785, 14.62], [3.332, 5.279, 16.119], [8.421, 7.019, 16.5], [3.346, 0.824, 18.476], [0.386, 5.495, 16.426], [3.075, 9.417, 14.944], [3.901, 9.653, 16.464], [8.839, 6.853, 12.432], [4.973, 4.486, 18.318], [1.379, 4.51, 12.093]]}, "structure_after_r2SCAN": {"cell_angstrom": [10.5, 10.5, 30.0], "elements": "O O O Si O O O Si Si Si O O O O Si O O O O O O O O O O Si Si O O O Si Si O Si O O Si O O O Si Si Si O Si O O Si O O O O O O O O Si O Si O O Si Si O Si O Si Si O Si O O O Hf O O Hf O O Hf O O O Hf O O Hf Hf Hf O O Hf Hf O O O Hf Hf O O O O O O O Hf O Hf Hf Hf O O O O O O O Hf O O Hf O O Hf O Hf O O O Hf Hf O Hf O O O O O O O O Hf Hf O V O O O O V O O Ti V V O O O O V O O O O O O V O Ti O O", "tags": "100111011010110110000010100110101110001000001010011100100010110000110111221221111112122221112211212222122111121212221111221121111111212112222121111111111111111111111111111", "positions_angstrom": [[6.676, 9.682, 12.545], [8.244, 7.063, 5.24], [1.873, 1.411, 7.06], [2.787, 1.748, 13.042], [10.436, 6.541, 11.459], [2.44, 7.069, 12.442], [1.326, 9.439, 7.329], [6.088, 5.934, 11.704], [9.523, 2.55, 9.651], [7.905, 9.722, 8.536], [6.807, 2.317, 12.177], [9.821, 8.393, 6.519], [6.946, 7.313, 11.26], [1.258, 2.19, 13.114], [4.308, 3.884, 6.449], [3.171, 1.396, 11.52], [6.07, 3.146, 9.739], [9.495, 9.501, 8.866], [7.973, 9.884, 5.325], [5.726, 4.216, 5.726], [7.394, 2.097, 5.593], [3.8, 10.243, 7.554], [8.843, 4.444, 15.685], [7.485, 3.846, 7.642], [6.934, 5.61, 9.033], [7.238, 3.66, 6.029], [0.405, 1.994, 6.809], [0.156, 2.475, 10.791], [7.369, 5.148, 12.292], [1.698, 5.361, 7.796], [3.976, 7.552, 12.58], [2.68, 9.256, 8.177], [2.286, 6.087, 10.174], [3.81, 0.811, 10.163], [8.174, 1.69, 10.049], [7.784, 0.582, 7.655], [1.443, 4.853, 6.265], [3.001, 4.612, 5.754], [3.736, 2.845, 13.738], [8.394, 4.509, 5.251], [8.338, 4.94, 8.5], [3.43, 1.327, 7.449], [1.965, 6.646, 8.735], [0.536, 7.417, 8.792], [6.29, 8.843, 11.192], [4.382, 4.26, 8.053], [9.2, 4.169, 9.592], [0.031, 8.687, 7.921], [7.431, 8.528, 7.497], [2.871, 9.975, 9.717], [5.444, 0.762, 10.495], [4.67, 8.492, 11.381], [0.649, 3.451, 6.172], [0.347, 5.81, 5.462], [7.0, 9.45, 9.853], [4.195, 2.248, 6.362], [9.213, 5.822, 5.777], [9.158, 5.789, 7.404], [4.856, 2.84, 14.923], [9.852, 1.128, 5.929], [4.013, 8.384, 13.984], [0.425, 3.243, 12.215], [8.248, 0.815, 6.101], [3.086, 7.684, 8.116], [8.273, 8.459, 6.082], [10.147, 2.132, 8.204], [1.472, 6.059, 11.581], [5.593, 4.578, 9.204], [3.798, 1.894, 8.921], [6.629, 1.941, 10.631], [5.004, 6.341, 12.832], [5.08, 5.338, 10.558], [9.213, 1.24, 22.463], [5.289, 10.076, 23.164], [9.093, 8.813, 18.558], [4.015, 2.934, 24.361], [5.488, 6.397, 22.851], [2.664, 5.584, 18.672], [9.498, 8.124, 22.073], [9.308, 3.563, 20.069], [6.692, 7.811, 18.957], [8.635, 0.253, 17.09], [7.976, 1.823, 14.776], [2.909, 7.959, 24.108], [4.215, 3.071, 16.451], [1.121, 4.61, 22.668], [5.382, 2.864, 22.821], [7.843, 1.197, 23.999], [0.451, 6.606, 22.651], [9.788, 6.436, 20.36], [6.345, 2.442, 18.069], [9.603, 0.292, 19.088], [2.669, 4.612, 23.97], [3.47, 9.914, 24.556], [9.025, 4.027, 22.08], [7.075, 7.269, 21.69], [0.05, 2.808, 22.928], [5.028, 8.068, 20.118], [6.088, 8.345, 23.653], [6.937, 6.184, 24.348], [3.875, 4.517, 22.325], [6.403, 4.582, 22.444], [8.311, 1.806, 19.884], [8.803, 9.718, 23.961], [1.214, 8.554, 23.198], [10.446, 3.628, 16.851], [10.144, 2.328, 18.378], [6.611, 0.748, 20.248], [5.007, 1.101, 17.199], [8.064, 7.818, 23.522], [6.974, 9.424, 15.413], [9.211, 2.867, 24.48], [8.12, 9.924, 20.572], [1.538, 2.942, 24.533], [1.639, 6.368, 24.412], [1.193, 0.951, 22.992], [5.49, 9.755, 21.064], [8.393, 7.869, 20.274], [1.01, 0.344, 18.234], [3.62, 8.616, 18.996], [10.3, 10.047, 22.399], [3.942, 7.987, 22.449], [7.49, 7.457, 13.879], [7.525, 8.893, 17.342], [6.226, 0.254, 24.739], [1.766, 2.162, 19.079], [0.285, 10.167, 20.534], [0.516, 2.676, 20.757], [7.514, 4.519, 19.443], [0.813, 6.366, 19.012], [7.649, 3.453, 13.527], [4.77, 6.153, 20.667], [7.975, 4.51, 23.846], [6.004, 3.885, 14.579], [6.506, 1.135, 22.434], [10.456, 1.884, 15.72], [5.333, 1.322, 15.235], [6.736, 2.949, 24.329], [9.367, 6.243, 23.858], [3.892, 1.137, 22.485], [4.094, 6.225, 24.37], [2.322, 9.46, 17.777], [2.768, 1.333, 24.132], [5.669, 2.691, 20.581], [6.087, 3.7, 19.168], [6.24, 10.375, 18.331], [2.88, 0.392, 13.953], [9.556, 3.595, 12.936], [3.033, 3.433, 19.966], [9.124, 0.845, 15.495], [9.803, 6.452, 14.043], [10.2, 4.696, 18.607], [3.203, 5.123, 20.608], [7.714, 9.09, 13.868], [3.434, 4.566, 17.338], [1.801, 6.338, 20.899], [1.891, 3.42, 17.418], [1.817, 9.055, 15.668], [1.074, 8.03, 18.118], [9.431, 6.088, 15.655], [9.052, 8.662, 12.438], [9.324, 9.971, 14.5], [3.384, 5.554, 16.124], [8.433, 7.215, 16.484], [3.415, 1.064, 18.396], [0.395, 5.735, 16.47], [3.215, 9.552, 14.957], [4.053, 9.829, 16.45], [8.903, 6.961, 12.419], [5.012, 4.732, 18.302], [1.434, 4.52, 12.072]]}, "run_times": ["melt and quench of 2 cells with the learned potential PET-MAD, 64 runs (171 atoms): 2,806 to 5,474 s each on 4 vCPUs (AMD EPYC, Intel Xeon).", "r²SCAN relaxation, 127 runs (171 atoms): 115 to 875 s each on 16 vCPUs (AMD EPYC, Intel Xeon).", "HSE06 single point, 4 runs (171 atoms): 516 to 1,240 s each on 16 vCPUs (AMD EPYC, Intel Xeon)."]}